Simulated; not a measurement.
{"formula": "C6H12CaO14P2", "space_group": "P-1", "property": "relaxed structure and formation energy", "method": {"name": "r²SCAN+rVV10", "program": "dft", "known_error": "On molecular and organic crystals with hydrogen in our tests, none with a Hubbard U, it put 14 formation energies 0.1 eV per atom below their measured enthalpies, and made volumes 5% too small, on average. Its competing phases and elements may have used any of our builds. Put on one zero, their energies agreed within 0.13 meV per atom in nine of ten, but about one magnetic run in fifty ended in another state."}, "notes": ["The hull is built from a list of measured and predicted phases of these elements, in the same method. Most of those were relaxed by a learned potential and then loosely by DFT, which in a few left the potential's cell as it was.", "The formation energy leaves out zero-point energy, which matters with so much hydrogen.", "An organic compound can lie far above the hull and still keep, since its bonds change only over high barriers.", "The groups are judged by their atoms' distances, and leave out bonds to metals.", "A label such as H1 counts that element's sites, in the structure's order.", "Our list of phases has no other structure of this formula, so none was compared.", "The gap in r²SCAN+rVV10 is typically 20 to 30% too narrow, by our tests."], "values": {"formation_energy_eV_per_atom": -1.26, "energy_above_hull_meV_per_atom": 133, "cohesive_energy_eV_per_atom": 4.79, "band_gap_eV": 3.72, "gap_is_direct": false, "least_direct_gap_eV": 3.78, "density_g_per_cm3": 2.02, "volume_Å3_per_atom": 9.64, "magnetic_order": "none", "covalent_groups_of_non_metals_per_formula_unit": {"C3H4O6P": 2, "H2O": 2}, "dimensions_of_bonding": 1, "is_polar": false, "nearest_neighbours_Å": {"H–O": 0.97, "H–C": 1.08, "C–O": 1.24, "C–C": 1.33, "P–O": 1.48, "Ca–O": 2.25}, "neighbours": {"Ca": "6 O (2 at 2.25, 2 at 2.32 and 2 at 2.44 Å) [CaO₆ octahedron, angles 84 to 96°]", "H1 and H2": "1 C at 1.08 Å", "H3": "1 O at 0.97 Å, facing 1 O at 2.09 Å (O–H···O 159°)", "H4, H5 and H6": "1 O at 1.00 to 1.01 Å, facing 1 O at 1.58 to 1.67 Å (O–H···O 175 to 177°)", "C1": "2 C at 1.33 and 1.48 Å and 1 O at 1.36 Å", "C2": "2 H at 1.08 Å (118° apart) and 1 C at 1.33 Å", "C3": "2 O at 1.24 and 1.30 Å (124° apart) and 1 C at 1.48 Å", "P": "4 O at 1.48 to 1.63 Å", "O1": "1 C at 1.36 Å and 1 P at 1.63 Å (C–O–P 123°)", "O2 and O3": "1 P at 1.48 to 1.50 Å and 1 Ca at 2.25 to 2.32 Å", "O4": "1 C at 1.24 Å", "O5": "2 H at 0.97 and 1.00 Å (106° apart) and 1 Ca at 2.44 Å", "O6": "1 H at 1.01 Å and 1 C at 1.30 Å", "O7": "1 H at 1.00 Å and 1 P at 1.57 Å"}, "lowest_mixture_of_other_formulas": [{"formula": "CaH4P2O8", "space_group": "P-1", "share_of_atoms": 0.429, "formation_energy_eV_per_atom": -2.12, "structure_is_from": "the Materials Project"}, {"formula": "H2O", "space_group": "R-3", "share_of_atoms": 0.343, "formation_energy_eV_per_atom": -1.067, "structure_is_from": "the Materials Project"}, {"formula": "C", "share_of_atoms": 0.143}, {"formula": "CO2", "space_group": "Pa-3", "share_of_atoms": 0.086, "formation_energy_eV_per_atom": -1.384, "structure_is_from": "the Materials Project"}], "energy_above_that_mixture_meV_per_atom": 133}, "measured": ["Measured at an unlisted temperature: a = 5.424 Å, b = 5.594 Å, c = 12.078 Å, α = 83.00°, β = 85.73° and γ = 85.18° (Lis and Kuczek, Acta Crystallographica C, 1991; COD 2000265). The relaxed volume is 6.8% smaller. In the measured cell, the relaxed fractional coordinates put every atom but H within 0.18 Å of its measured place, and every H within 0.28 Å. A measured place of H is often rough, above all where it was found with X-rays, which hardly see H and put it too near the atom that it is bonded to.", "Measured: volume 10.33 Å³/atom (diffraction)."], "structure": {"cell": {"a": 5.369, "b": 5.566, "c": 11.431, "alpha": 82.79, "beta": 86.62, "gamma": 85.11}, "sites": [["Ca", "1a", 0, 0, 0], ["H", "2i", 0.0229, 0.0551, 0.6044], ["H", "2i", 0.2432, 0.0128, 0.2893], ["H", "2i", 0.2581, 0.185, 0.7655], ["H", "2i", 0.4061, 0.802, 0.8154], ["H", "2i", 0.4495, 0.1596, 0.866], ["H", "2i", 0.4918, 0.7077, 0.4874], ["C", "2i", 0.0042, 0.6893, 0.6681], ["C", "2i", 0.0787, 0.077, 0.339], ["C", "2i", 0.2285, 0.6035, 0.5985], ["P", "2i", 0.2791, 0.4672, 0.1462], ["O", "2i", 0.0987, 0.5001, 0.2642], ["O", "2i", 0.1769, 0.2907, 0.0784], ["O", "2i", 0.2978, 0.7259, 0.0924], ["O", "2i", 0.2903, 0.3841, 0.5988], ["O", "2i", 0.3079, 0.0821, 0.837], ["O", "2i", 0.3481, 0.776, 0.5378], ["O", "2i", 0.4587, 0.6294, 0.8049]], "relaxed_in": "r²SCAN+rVV10", "before_relaxation": {"source": "a measured one from the Crystallography Open Database", "space_group": "P-1", "cell": {"a": 5.424, "b": 5.594, "c": 12.078, "alpha": 83, "beta": 85.73, "gamma": 85.18}, "sites": [["Ca", "1a", 0, 0, 0], ["H", "2i", 0.034, 0.041, 0.605], ["H", "2i", 0.233, 0.016, 0.29], ["H", "2i", 0.262, 0.168, 0.777], ["H", "2i", 0.402, 0.774, 0.829], ["H", "2i", 0.431, 0.156, 0.888], ["H", "2i", 0.481, 0.698, 0.494], ["C", "2i", 0.0189, 0.6899, 0.6722], ["C", "2i", 0.067, 0.0813, 0.3356], ["C", "2i", 0.2332, 0.6019, 0.6002], ["P", "2i", 0.2568, 0.4642, 0.1469], ["O", "2i", 0.0737, 0.499, 0.2564], ["O", "2i", 0.1647, 0.2836, 0.0838], ["O", "2i", 0.2756, 0.719, 0.0936], ["O", "2i", 0.2995, 0.3843, 0.6033], ["O", "2i", 0.315, 0.0832, 0.847], ["O", "2i", 0.3413, 0.7707, 0.5363], ["O", "2i", 0.4865, 0.6276, 0.8044]]}}, "notes_on_the_results": {"notes": ["DFT reaches this structure both by itself and after a learned potential has taken the relaxation's first steps. No distortion of lower symmetry was looked for, except any that an order of spins or orbitals brings, so the crystal may be unstable against one.", "Its volume ends 7% smaller than in the measured structure from which it began. The calculation leaves out thermal and zero-point expansion.", "Through its 6 O, Ca shares corners with 4 P. Through its 4 O, P shares corners with 2 Ca. That count leaves out C.", "The strongest bonds, judged by their lengths, form chains, and the shortest contact between those is H–O at 1.58 Å. Between atoms other than H it is O–O at 2.59 Å.", "The formation energy is relative to fcc Ca, H₂ molecules, graphite, black P (measured enthalpies usually start from red P or else from white P, which lies higher) and O₂ molecules.", "The relaxed crystal is itself among the listed phases, and the Materials Project or the COD lists a sample in its space group.", "No moments survive from a start with parallel spins.", "The band gap is indirect, from a point near k = (−0.13, 0.4, 0.46) to the zone-boundary point k = (0.5, 0, 0). The least direct gap lies at the zone-boundary point k = (0.5, 0, 0). Here k is in the reciprocal axes of the conventional cell."]}, "run_times": {"relaxation_and_ground_state": ["The learned potential PET-MAD, first guess at the structure, which DFT may not use (35 atoms): 16 s on 4 vCPUs (Intel Xeon).", "r²SCAN+rVV10 single point, 2 runs (35 atoms, 24 k-points, spin-polarised): 8 to 10 s each on 16 vCPUs (AMD EPYC).", "r²SCAN+rVV10 relaxation, 4 runs (35 atoms): from 10 s (32 k-points, 2 steps) to 26 s (24 k-points, 15 steps) on 16 vCPUs (AMD EPYC), summing to 70 s.", "r²SCAN+rVV10 single point with band energies, 2 runs (35 atoms, 32 k-points): 12 s (bands at 44 k-points) and 19 s (bands at 134 k-points) on 16 vCPUs (AMD EPYC).", "Together these used 33 vCPU-minutes."]}}